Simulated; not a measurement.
{"formula": "K2Ni2Mo3O12", "space_group": "P2_1/c", "property": "Bader charges", "method": {"name": "r²SCAN+U (U = 2.4 eV on Ni and 2.7 eV on Mo), with Bader's analysis of the density", "program": "our DFT code", "known_error": "In our tests on over 100 crystals, our DFT code's and VASP's mean charges of an element differed by 0.01 e in the median, and by about 0.3 e at most, in perchlorates, where our DFT code's match a calculation with all the electrons."}, "notes": ["Sites are numbered by element in the order of the structure's list, and are given only where an element's atoms differ by 0.05 e or more.", "A Bader charge is not an oxidation state: in a salt it's usually smaller, and in an alloy it also counts how the atoms share the space.", "Our own script averages the atoms' charges, and gives any maximum of the density on a bond between two like atoms of a non-metal or metalloid to those atoms.", "The remaining notes are on the crystal's structure and ground state.", "In our tests on oxides of divalent Mn or Ni, the gap in r²SCAN with a U was mostly too narrow, by up to 1.8 eV.", "r²SCAN+U can choose the wrong magnetic order, or give one to a crystal that really has none."], "caution": "The crystal's structure or ground state is in some doubt; see the notes after the results.", "values": {"mean_charges_e": {"K": 0.89, "Ni": 1.41, "Mo": 2.76, "O": -1.07}, "charges_of_unlike_sites_e": {"O1": -0.94, "O2": -1.09, "O3": -1.06, "O4": -1.16, "O5": -1.01, "O6": -1.13, "O7": -1.12, "O8": -1.09, "O9": -1.0, "O10": -1.08, "O11": -1.09, "O12": -1.12}, "mean_basin_volumes_Å3": {"K": 20.3, "Ni": 8.8, "Mo": 10.6, "O": 16.1}}, "structure": {"cell": {"a": 6.965, "b": 8.956, "c": 19.73, "beta": 107.75}, "sites": [["K", "4e", 0.0062, 0.0154, 0.2739], ["K", "4e", 0.3083, 0.5456, 0.0936], ["Ni", "4e", 0.2221, 0.1525, 0.1353], ["Ni", "4e", 0.4202, 0.5742, 0.5579], ["Mo", "4e", 0.0869, 0.1624, 0.9595], ["Mo", "4e", 0.3053, 0.732, 0.4005], ["Mo", "4e", 0.4531, 0.6568, 0.7296], ["O", "4e", 0.0467, 0.2038, 0.3946], ["O", "4e", 0.0593, 0.6661, 0.3541], ["O", "4e", 0.1233, 0.2352, 0.5392], ["O", "4e", 0.1351, 0.5416, 0.5655], ["O", "4e", 0.288, 0.7074, 0.2405], ["O", "4e", 0.3101, 0.0568, 0.9621], ["O", "4e", 0.3192, 0.1606, 0.6961], ["O", "4e", 0.328, 0.0186, 0.2214], ["O", "4e", 0.3319, 0.5899, 0.8708], ["O", "4e", 0.3384, 0.7481, 0.9931], ["O", "4e", 0.4921, 0.1942, 0.8513], ["O", "4e", 0.4919, 0.12, 0.1122]], "relaxed_in": "r²SCAN+U (U = 2.4 eV on Ni and 2.7 eV on Mo)", "starting_structure": "a calculated one from the Materials Project"}, "ground_state": {"method": "r²SCAN+U", "program": "our DFT code", "energy_above_hull_meV_per_atom": 0, "magnetic_order": "ferrimagnetic", "kind_of_order_is_decided_in_this_method": false}, "notes_on_the_results": {"notes": ["The basins leave out 4% of the cell, where the density is under 0.001 electrons per bohr³.", "The remaining notes are on the crystal's structure and ground state.", "The magnetic order is undecided, since the lowest states are too close to rank with confidence. Its opposed Ni moments are equal, as in an antiferromagnet, and it counts as ferrimagnetic only because no symmetry relates their sites."]}, "run_times": {"this_property": ["Our DFT code, r²SCAN+U single point with Bader charges (76 atoms, 40 k-points, spin-polarised): 7.1 min on 16 vCPUs (Intel Xeon)."]}}